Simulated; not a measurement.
{"material": "amorphous Ta₈₄La₁₆ oxide", "nominal_atomic_percent": {"La": 4.79, "O": 70.06, "Ta": 25.15}, "how_its_cells_were_made": "The learned potential PET-MAD-S 1.6 cooled 6 melts of about 100 atoms (starting temperature 4100 to 4500 K) at 90 to 98 K/ps, with its pressure corrected to DFT's, to 45% of their starting temperature, and then to 300 K in a few ps. VASP, in r²SCAN+rVV10 without spin, then relaxed each glass's atoms and volume at 0 K. Springs kept the hot anions from pairing. So fast a quench leaves more disorder than a real glass has, and the composition may really crystallise or unmix.", "cell": "Number 4 of 6. One cell's values scatter about the glass's.", "atoms_in_the_cell": {"La": 4, "O": 71, "Ta": 26}, "structure": {"method": "A learned potential's quench, last relaxed in r²SCAN+rVV10 by our DFT code.", "cubic_cell_side_angstrom": 11.187, "positions_angstrom": {"La": [[6.42, 0.04, 5.23], [0.68, 9.12, 3.46], [11.12, 4.73, 9.87], [8.16, 6.2, 1.0]], "O": [[9.5, 10.55, 3.39], [9.63, 6.9, 5.11], [2.95, 8.04, 2.98], [2.16, 1.12, 0.31], [6.14, 2.16, 3.24], [3.82, 3.09, 7.31], [10.89, 7.92, 9.84], [10.71, 6.45, 7.46], [0.44, 3.31, 0.68], [4.15, 5.74, 9.14], [2.15, 8.8, 10.36], [4.73, 1.24, 1.05], [6.54, 4.82, 2.18], [5.69, 7.8, 2.06], [3.16, 9.77, 7.67], [2.19, 10.01, 5.28], [7.54, 8.65, 0.5], [10.97, 2.98, 3.35], [7.95, 0.69, 9.03], [4.76, 4.24, 5.1], [10.41, 5.58, 0.77], [7.97, 9.48, 5.4], [6.3, 6.62, 10.61], [3.09, 2.85, 9.73], [1.69, 1.53, 6.61], [4.4, 0.6, 9.4], [10.1, 8.98, 1.3], [6.29, 6.91, 4.73], [1.94, 4.8, 2.34], [0.63, 2.16, 9.31], [0.62, 0.46, 4.14], [8.83, 3.2, 8.05], [7.59, 4.29, 10.46], [1.03, 7.58, 1.45], [10.27, 4.23, 5.88], [9.12, 1.69, 5.06], [4.95, 4.04, 11.1], [0.05, 5.86, 3.62], [6.23, 5.01, 7.71], [6.81, 2.3, 6.42], [5.89, 2.93, 9.01], [1.86, 5.95, 10.75], [8.29, 11.1, 0.7], [5.96, 10.21, 7.35], [3.2, 0.17, 3.19], [9.6, 2.3, 10.61], [7.65, 4.28, 5.06], [8.83, 9.19, 9.04], [9.08, 4.54, 2.64], [0.93, 7.74, 5.52], [2.68, 2.6, 4.12], [2.14, 7.33, 7.96], [4.56, 8.33, 9.54], [6.17, 9.97, 10.17], [1.88, 5.13, 5.3], [5.12, 9.48, 4.29], [8.26, 7.93, 3.11], [3.97, 5.85, 3.1], [3.81, 7.49, 5.58], [11.1, 10.78, 10.53], [3.9, 7.09, 0.42], [6.85, 10.67, 2.66], [1.29, 4.34, 7.92], [1.52, 10.07, 1.48], [8.98, 6.13, 9.68], [8.05, 7.33, 7.17], [4.25, 0.84, 5.7], [8.36, 2.07, 2.31], [6.74, 1.82, 11.09], [10.76, 0.95, 1.61], [4.36, 9.75, 0.82]], "Ta": [[5.55, 8.34, 0.21], [7.46, 3.7, 3.21], [5.8, 5.01, 9.7], [2.6, 6.59, 1.7], [9.44, 7.4, 8.51], [11.07, 4.53, 2.22], [7.99, 10.41, 10.13], [7.93, 7.68, 5.29], [3.09, 4.42, 4.12], [2.5, 8.44, 6.4], [0.45, 9.04, 11.14], [5.48, 3.6, 6.75], [3.14, 11.06, 1.41], [8.03, 2.59, 9.73], [4.83, 7.78, 3.81], [0.31, 1.49, 11.12], [2.57, 0.81, 5.04], [6.75, 1.12, 1.73], [8.75, 3.16, 6.15], [4.72, 10.11, 8.63], [8.49, 9.5, 2.16], [2.05, 2.73, 8.08], [10.31, 1.21, 3.4], [2.89, 7.1, 9.67], [4.68, 2.22, 10.48], [0.02, 5.93, 5.56]]}}, "density": {"method": "The volume that VASP's r²SCAN+rVV10 gave after the learned potential's quench.", "known_error": "It was 4% from the measured density (root mean square) in 45 oxide glasses and dense films.", "g_per_cm3": 7.59}, "thermal_conductivity": {"method": "Calculated by the harmonic theory of Allen and Feldman, in r²SCAN+rVV10 without spin, by our plane-wave PAW DFT code. That relaxed the cell's atoms again at its volume, to 0.003 eV/Å, and found its force constants by perturbation theory, at 500 eV and Γ. They were interpolated to 4×4×4 wavevectors, with the long-ranged forces of the Born charges. A mode's diffusivity sums its couplings to the others by the heat flux, and we gave that sum's delta function a Gaussian's standard deviation of 1 meV, which is four spacings of the lower half of the modes. The modes have Bose–Einstein statistics, and the structure is frozen at every temperature. Anharmonicity, the long free paths of sound waves, any electrons' heat and a film's interfaces are left out.", "known_error": "It usually reads low, and it failed its check on films. For about 55 bulk oxide glasses at room temperature, it gave a median 0.8 of the measured value, and 0.65 to 1.1 for eight in ten. About a quarter of those were measured as diffusivities, which we multiplied by our own heat capacities. For 19 oxide and nitride films the median was 0.8 too, but that range was 0.5 to 1.6, and it predicted the changes between one laboratory's films no better than assuming none. In–Zn and In–Ga–Zn oxides read 0.45 to 0.75, and no oxide of Hf or Zr could be checked. Other temperatures are nearly unchecked, and the cold values can be much lower still, as Si₃N₄'s was at 100 K.", "at_300_k_w_per_m_k": 0.674, "along_x_y_and_z_at_300_k_w_per_m_k": [0.665, 0.677, 0.68], "by_temperature_w_per_m_k": {"100 K": 0.356, "150 K": 0.477, "200 K": 0.563, "250 K": 0.627, "300 K": 0.674, "400 K": 0.736, "500 K": 0.773, "600 K": 0.796}}, "dielectric_response": {"method": "Perturbation theory in r²SCAN+rVV10 by our DFT code, on a shifted 2×2×2 mesh, with the ions' part from the harmonic modes at Γ. One soft mode can dominate that part in a cell.", "known_error": "These weren't themselves checked against measurements. In 356 oxide cells both constants were a median 2% above those of a method in VASP, whose static constant erred by about 25% against measured oxides. That one was 1.6 to 1.8 times too high for five of nine films with much La or Zr, and only 0.4 to 0.6 of the four highest measured constants, those of Nb₂O₅, SrTa₂O₆, LaLuO₃ and a bismuth borate.", "electronic_dielectric_constant": 4.3, "static_dielectric_constant": 21.2, "mean_born_charges_e": {"La": 4.43, "O": -2.49, "Ta": 6.11}}, "run_times": ["r²SCAN+rVV10 relaxation, perturbation theory with a field and Allen–Feldman sums in our DFT code (101 atoms): 669 s on 16 vCPUs (AMD EPYC)."]}